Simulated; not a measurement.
{"material": "amorphous SiO₂/largely crystalline HfO₂ with an oxide layer of 75% Al and 25% Eu", "family": "dipole layers between amorphous silica and largely crystalline hafnia", "design": {"dopant": "Eu", "codopant": "Al", "share": 75}, "added_cations_1e14_per_cm2": {"Al": 5.44, "Eu": 1.81}, "method": "Learned potentials made this structure. NEP89 quenched the two films, and PET-MAD relaxed them, and then, with every mass set to 25 u, melted the middle of the stack at 5000 K, held it at 3200 K for 4.5 ps, cooled it to 1400 K in 9 ps and then to 100 K, and relaxed it. r²SCAN in VASP at 420 eV (PAW, Γ point, dipole correction) then relaxed it for up to 12 steps, towards 0.12 eV/Å. Atoms tagged 0 stayed where the potentials put them, and those tagged 2 moved as one body. A threshold shift is the vacuum step of a blank, which is the same stack with a layer of HfO₂, less this stack's. The learned potential is poor for open 4f shells, so it melted Y in place of Eu, and only the DFT relaxation tells the two apart. There Eu is trivalent, with its 4f electrons held in the core, so their levels are left out of the gap. Our DFT code has no PAW file of Eu, Gd or Yb with 4f in the core, so VASP calculated these cells. The undoped ones are our DFT code's.", "check_against_measurements": "This method missed its check: for six elements, differences between mean shifts were 0.32 V off, where 0.25 was allowed and predicting no change gives 0.44. That supports a large change's direction, and not its size. The other quantities are unchecked. Measured with Al alone, in other stacks: +40 mV for each 10¹⁴/cm² (Suarez-Segovia et al., IEEE Electron Device Letters), and +0.12 V for 0.56 nm of its oxide (Zheng et al., IEEE Transactions on Electron Devices, 2022). No measured shift was compared for Eu.", "limits": "There is no silicon channel, gate metal or fixed charge, and the layer was put at the interface by hand. The potentials have no explicit long-range electrostatics. PET-MAD's energies favour large dipoles more than r²SCAN's do, so it probably exaggerates differences between layers. The slab's free faces can set its gap. The melt's height is fixed by an assumed volume for each oxide, which the added thickness mostly repeats.", "note": "This is one small glass. Its step scatters from glass to glass by 0.6 to 1.2 V, depending on the layer, so only the mean of many is a prediction. A state's shares are of its weight inside VASP's PAW spheres, and another division would give other shares.", "zero_of_the_shifts": "The blank only adds HfO₂ to HfO₂, which should shift nothing, yet its vacuum step lies 0.26 ± 0.05 V from that of the stack with no layer, for an unknown cause. So the zero of these shifts is unsure by about that much, and those from the blank were mostly more negative than the measured ones.", "threshold_shift_of_all_cells_V": {"mean": 0.061, "standard_error": 0.088, "cells": 125, "mean_from_the_stack_with_no_layer": 0.329}, "r2SCAN": {"vacuum_step_hafnia_less_silica_eV": -1.576, "slab_gap_eV": 4.298, "highest_filled_state_shares": {"O": 0.94, "Si": 0.0, "Hf": 0.06, "Al": 0.0, "Eu": 0.0}, "lowest_empty_state_shares": {"O": 0.19, "Si": 0.0, "Hf": 0.79, "Al": 0.01, "Eu": 0.01}, "threshold_shift_V": -0.046, "largest_force_left_eV_per_angstrom": 0.089, "dopants": {"Al": {"effective_coordination_number": 3.95, "oxygen_bond_angstrom": 1.767, "share_of_its_oxygens_on_Si": 0.5, "share_of_its_oxygens_on_Hf": 0.62}, "Eu": {"effective_coordination_number": 6.16, "oxygen_bond_angstrom": 2.371, "share_of_its_oxygens_on_Si": 0.33, "share_of_its_oxygens_on_Hf": 0.75}}, "Si_O_Si_bridges": 40, "oxygens_on_one_Si": 16, "O_O_bonds": 0}, "structure_from_the_learned_potentials": {"cell_angstrom": [10.5, 10.5, 29.0], "elements": "O Si O Si O O O Si Si Si Si O O O O O O O Si O O O O O O O O Si Si O O O Si Si Si Si O O O O O Si O Si Si O O Si O O O Si Si Si O O Si O O O O O O O O O O Si Si O O Si O O O O Hf O Hf O Hf O O O O O O O Hf O O O O Hf O Hf Hf Hf Hf Hf O O O O O O O O Hf Hf O O O O O O O O Hf Hf O O Hf O Hf O O Hf O Hf O Hf O O Hf O Hf O Hf Hf O Hf O O Al Al O O O Al O O Al Al O O Eu O Al O O O O Eu", "tags": "11100011011101111000110011011101001011001111000111100000000100000100000112211211111112122112122122112222121111211122211212222222211211212212112211111111111111111111", "positions_angstrom": [[9.411, 7.235, 12.229], [2.693, 2.65, 14.585], [6.187, 2.889, 9.512], [8.991, 2.382, 6.576], [5.299, 9.043, 7.475], [9.316, 6.219, 5.49], [3.273, 8.847, 11.515], [8.367, 0.799, 12.015], [4.609, 7.704, 8.058], [2.886, 6.259, 12.753], [5.854, 4.294, 10.241], [1.807, 0.246, 10.704], [9.418, 9.768, 7.838], [2.496, 10.482, 13.392], [7.103, 5.311, 9.984], [4.367, 6.674, 12.046], [4.451, 4.992, 9.748], [3.86, 3.095, 8.364], [1.38, 1.75, 6.935], [6.755, 5.609, 5.483], [3.443, 4.72, 13.081], [4.622, 7.693, 9.634], [10.026, 8.776, 5.489], [5.055, 3.831, 6.224], [10.4, 4.146, 11.871], [8.067, 1.47, 10.57], [8.08, 2.36, 7.93], [4.621, 8.055, 11.183], [8.262, 6.897, 13.318], [5.976, 8.776, 11.568], [10.437, 7.407, 7.688], [9.549, 1.536, 12.777], [5.292, 5.45, 6.156], [2.692, 6.386, 6.507], [2.767, 1.113, 9.707], [8.342, 5.941, 9.116], [6.754, 4.087, 14.538], [9.847, 5.656, 9.865], [0.071, 2.704, 6.849], [8.96, 0.892, 5.872], [1.833, 4.446, 9.911], [2.105, 9.822, 11.994], [7.752, 8.357, 13.877], [9.928, 8.64, 11.609], [9.948, 10.167, 6.34], [8.339, 5.241, 7.675], [8.464, 3.611, 5.657], [7.269, 1.73, 9.182], [8.746, 9.735, 11.736], [0.748, 9.031, 12.414], [5.485, 3.888, 11.81], [4.161, 2.634, 6.842], [5.199, 0.071, 7.99], [8.218, 5.172, 6.056], [0.951, 0.298, 6.337], [2.693, 2.35, 6.17], [10.4, 7.28, 6.057], [2.547, 5.174, 7.6], [3.906, 0.121, 8.969], [10.373, 8.578, 10.065], [8.208, 7.57, 8.957], [5.4, 6.366, 7.523], [3.919, 6.022, 5.473], [6.625, 0.3, 8.698], [1.715, 1.569, 8.499], [3.409, 2.193, 10.77], [4.995, 1.237, 6.864], [9.597, 8.398, 8.688], [3.162, 4.442, 8.928], [3.12, 7.67, 7.401], [1.366, 6.71, 5.656], [0.615, 5.126, 10.826], [6.763, 4.917, 17.212], [1.756, 9.706, 23.523], [1.757, 6.208, 23.527], [4.983, 2.276, 16.938], [9.79, 4.306, 19.297], [1.754, 2.706, 23.523], [4.195, 7.871, 19.338], [8.213, 3.059, 19.326], [6.607, 9.671, 17.925], [7.075, 6.098, 12.647], [0.151, 2.621, 19.854], [5.46, 9.347, 19.584], [9.553, 4.592, 17.369], [4.161, 4.458, 21.514], [2.411, 0.994, 18.275], [9.411, 4.464, 21.512], [2.907, 7.957, 23.099], [10.329, 6.23, 19.812], [0.24, 9.806, 19.816], [9.414, 7.956, 21.514], [5.174, 9.49, 14.171], [2.904, 0.956, 23.096], [6.682, 0.959, 21.71], [9.683, 8.152, 19.365], [0.321, 9.706, 21.994], [5.572, 6.208, 21.998], [1.461, 9.847, 17.969], [5.589, 5.229, 13.555], [9.408, 0.963, 21.511], [1.436, 4.458, 21.709], [9.447, 9.71, 23.462], [9.445, 2.71, 23.463], [8.251, 9.513, 19.29], [9.449, 6.208, 23.469], [10.066, 0.944, 17.652], [7.846, 10.355, 16.018], [4.142, 8.309, 15.424], [6.571, 2.977, 18.072], [6.686, 4.459, 21.708], [7.146, 1.032, 18.479], [4.668, 7.406, 17.39], [5.029, 6.08, 19.826], [4.157, 0.958, 21.513], [7.008, 6.208, 23.526], [4.198, 9.709, 23.471], [1.711, 2.758, 13.317], [3.08, 2.628, 17.4], [8.153, 0.958, 23.095], [5.482, 6.615, 15.133], [4.198, 6.205, 23.467], [8.157, 7.957, 23.097], [1.441, 7.957, 21.707], [2.904, 4.456, 23.097], [7.005, 2.71, 23.524], [6.688, 7.956, 21.709], [5.568, 2.709, 21.997], [7.007, 9.706, 23.524], [9.324, 1.253, 15.852], [10.352, 8.432, 17.526], [5.569, 9.707, 21.998], [3.023, 4.13, 18.657], [5.42, 3.13, 19.71], [0.318, 2.708, 21.994], [5.138, 9.939, 16.608], [8.155, 4.458, 23.097], [1.432, 0.957, 21.707], [8.421, 4.378, 15.71], [0.32, 6.209, 21.998], [7.36, 7.798, 17.185], [9.049, 1.072, 19.406], [4.163, 7.963, 21.516], [4.195, 2.707, 23.466], [6.541, 9.38, 13.06], [4.281, 4.469, 19.755], [8.842, 6.24, 14.725], [4.163, 2.319, 13.843], [2.216, 1.418, 15.587], [10.482, 2.968, 13.117], [10.452, 10.205, 15.139], [7.735, 2.479, 16.325], [3.823, 3.095, 12.205], [1.694, 10.356, 14.901], [1.572, 6.185, 11.771], [2.914, 7.203, 14.079], [9.017, 8.442, 15.779], [7.07, 0.604, 13.046], [6.127, 6.519, 16.826], [2.388, 9.246, 16.106], [2.805, 3.766, 15.733], [2.416, 8.472, 18.945], [9.79, 3.112, 14.814], [5.77, 1.04, 15.156]]}, "structure_after_r2SCAN": {"cell_angstrom": [10.5, 10.5, 29.0], "elements": "O Si O Si O O O Si Si Si Si O O O O O O O Si O O O O O O O O Si Si O O O Si Si Si Si O O O O O Si O Si Si O O Si O O O Si Si Si O O Si O O O O O O O O O O Si Si O O Si O O O O Hf O Hf O Hf O O O O O O O Hf O O O O Hf O Hf Hf Hf Hf Hf O O O O O O O O Hf Hf O O O O O O O O Hf Hf O O Hf O Hf O O Hf O Hf O Hf O O Hf O Hf O Hf Hf O Hf O O Al Al O O O Al O O Al Al O O Eu O Al O O O O Eu", "tags": "11100011011101111000110011011101001011001111000111100000000100000100000112211211111112122112122122112222121111211122211212222222211211212212112211111111111111111111", "positions_angstrom": [[9.392, 7.238, 12.155], [2.661, 2.702, 14.506], [6.173, 2.868, 9.505], [8.991, 2.382, 6.576], [5.299, 9.043, 7.475], [9.316, 6.219, 5.49], [3.254, 8.842, 11.474], [8.377, 0.796, 11.961], [4.609, 7.704, 8.058], [2.856, 6.277, 12.714], [5.857, 4.284, 10.215], [1.786, 0.253, 10.682], [9.418, 9.768, 7.838], [2.527, 10.512, 13.334], [7.109, 5.288, 9.964], [4.354, 6.687, 12.031], [4.456, 4.993, 9.733], [3.86, 3.095, 8.364], [1.38, 1.75, 6.935], [6.755, 5.609, 5.483], [3.407, 4.735, 13.012], [4.581, 7.657, 9.622], [10.026, 8.776, 5.489], [5.055, 3.831, 6.224], [10.367, 4.162, 11.831], [8.114, 1.504, 10.533], [8.08, 2.36, 7.93], [4.604, 8.056, 11.152], [8.21, 6.895, 13.204], [5.969, 8.781, 11.482], [10.437, 7.407, 7.688], [9.523, 1.529, 12.788], [5.292, 5.45, 6.156], [2.692, 6.386, 6.507], [2.762, 1.11, 9.691], [8.342, 5.941, 9.116], [6.721, 4.078, 14.426], [9.846, 5.665, 9.837], [0.071, 2.704, 6.849], [8.96, 0.892, 5.872], [1.832, 4.437, 9.905], [2.102, 9.826, 11.961], [7.709, 8.356, 13.755], [9.951, 8.641, 11.57], [9.948, 10.167, 6.34], [8.339, 5.241, 7.675], [8.464, 3.611, 5.657], [7.271, 1.73, 9.168], [8.785, 9.75, 11.661], [0.752, 9.03, 12.41], [5.467, 3.894, 11.776], [4.161, 2.634, 6.842], [5.199, 0.071, 7.99], [8.218, 5.172, 6.056], [0.951, 0.298, 6.337], [2.693, 2.35, 6.17], [10.4, 7.28, 6.057], [2.547, 5.174, 7.6], [3.906, 0.121, 8.969], [10.422, 8.558, 10.038], [8.208, 7.57, 8.957], [5.4, 6.366, 7.523], [3.919, 6.022, 5.473], [6.625, 0.3, 8.698], [1.715, 1.569, 8.499], [3.397, 2.197, 10.74], [4.995, 1.237, 6.864], [9.597, 8.398, 8.688], [3.162, 4.442, 8.928], [3.12, 7.67, 7.401], [1.366, 6.71, 5.656], [0.604, 5.132, 10.791], [6.748, 4.943, 17.082], [1.682, 9.738, 23.329], [1.683, 6.241, 23.334], [4.938, 2.352, 16.82], [9.754, 4.336, 19.143], [1.68, 2.738, 23.33], [4.183, 7.918, 19.191], [8.184, 3.085, 19.157], [6.592, 9.707, 17.79], [7.022, 6.095, 12.544], [0.106, 2.65, 19.676], [5.444, 9.386, 19.441], [9.505, 4.633, 17.231], [4.087, 4.491, 21.32], [2.387, 1.018, 18.159], [9.336, 4.496, 21.319], [2.832, 7.989, 22.905], [10.279, 6.263, 19.648], [0.194, 9.808, 19.656], [9.34, 7.988, 21.32], [5.137, 9.488, 14.061], [2.829, 0.989, 22.902], [6.608, 0.991, 21.517], [9.608, 8.173, 19.197], [0.246, 9.739, 21.8], [5.497, 6.24, 21.804], [1.434, 9.874, 17.871], [5.551, 5.245, 13.488], [9.333, 0.995, 21.317], [1.362, 4.491, 21.515], [9.373, 9.743, 23.268], [9.371, 2.743, 23.27], [8.229, 9.583, 19.127], [9.375, 6.24, 23.276], [10.024, 0.977, 17.503], [7.855, 10.36, 15.889], [4.134, 8.344, 15.343], [6.539, 3.007, 17.93], [6.612, 4.492, 21.514], [7.091, 1.07, 18.31], [4.691, 7.46, 17.261], [5.0, 6.114, 19.657], [4.083, 0.99, 21.32], [6.934, 6.24, 23.333], [4.124, 9.741, 23.278], [1.681, 2.765, 13.238], [3.038, 2.658, 17.297], [8.078, 0.991, 22.902], [5.496, 6.653, 15.025], [4.124, 6.238, 23.273], [8.083, 7.99, 22.904], [1.367, 7.99, 21.514], [2.829, 4.488, 22.904], [6.93, 2.742, 23.331], [6.614, 7.989, 21.516], [5.493, 2.742, 21.804], [6.933, 9.739, 23.33], [9.297, 1.266, 15.706], [10.387, 8.441, 17.419], [5.495, 9.739, 21.805], [2.947, 4.171, 18.524], [5.37, 3.171, 19.545], [0.244, 2.741, 21.801], [5.128, 9.974, 16.486], [8.081, 4.491, 22.903], [1.358, 0.99, 21.513], [8.392, 4.385, 15.587], [0.246, 6.241, 21.804], [7.39, 7.816, 17.125], [8.993, 1.115, 19.234], [4.089, 7.996, 21.323], [4.12, 2.74, 23.272], [6.504, 9.386, 12.979], [4.237, 4.513, 19.575], [8.787, 6.22, 14.601], [4.133, 2.378, 13.774], [2.226, 1.458, 15.511], [10.457, 2.976, 13.061], [10.478, 10.255, 15.045], [7.714, 2.497, 16.201], [3.806, 3.125, 12.142], [1.714, 10.398, 14.832], [1.552, 6.206, 11.722], [2.884, 7.216, 14.04], [9.074, 8.435, 15.644], [7.054, 0.596, 12.94], [6.147, 6.561, 16.71], [2.395, 9.28, 16.02], [2.732, 3.823, 15.652], [2.418, 8.52, 18.816], [9.785, 3.144, 14.741], [5.777, 1.13, 15.027]]}, "run_times": ["melt and quench of 2 cells with the learned potential PET-MAD, 64 runs (164 atoms): 3,118 to 6,490 s each on 4 vCPUs (AMD EPYC).", "r²SCAN relaxation in VASP, 128 runs (164 atoms): 824 to 10,440 s each on 16 vCPUs (AMD EPYC, Intel Xeon).", "HSE06 single point in VASP, 4 runs (164 atoms): 1,146 to 2,116 s each on 16 vCPUs (AMD EPYC)."]}